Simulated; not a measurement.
{"formula": "MgPtO3", "space_group": "Cmcm", "property": "orbital make-up of the electronic states", "method": {"name": "r²SCAN, with Löwdin's projections of the states", "program": "our DFT code", "known_error": "In our tests on 61 crystals, our DFT code and VASP agreed within 0.05 eV on a centre and 1 point on a share nine times in ten, but another choice of orbitals often changes a share by 10 to 60% of itself, and typically moves a centre by 0.1 eV, or by 0.3 for an early metal's d and 0.7 for a metal's p."}, "notes": ["Our DFT code projects the states on free atoms' orbitals, made orthogonal by Löwdin's method, and our own script averages over energy, so counts and shares are approximate.", "A shell's centre is the mean energy of the middle 80% of its filled states, over all its element's atoms, and its marks are the means around their 10% and 90% points. Its count includes its share of the bonds, so a formally empty shell has one too.", "What a shell has below the lowest energy that is counted, as in the 2s bands of N, O and F, is left out, so its count can be short.", "Energies are from the valence-band top, and states are counted down to −12 eV. A shell may have gaps between its marks, so its centre is a mean and needn't be a level. Weight in a distant band can pull a mark far out, and the centre too.", "The shares of the highest filled and the lowest empty state are means over any states that are degenerate with them. Those within 0.3 eV can differ, since a flatter band nearby can outweigh that state.", "The rest of the states lies in shells that aren't named, such as most elements' outer s, or in no orbital, as between the atoms. Most metals' empty p shells aren't projected on, so their neighbours' counts and shares take in part of that weight.", "These states are calculated without spin–orbit coupling, which would split Pt 5d.", "The remaining notes are on the crystal's structure and ground state.", "In our tests on compounds of Rh, Ir, Pd, Pt or Au with oxygen or a halogen, the gap in r²SCAN was typically 30 to 50% narrower than HSE06's, which may itself be too wide."], "values": {"filled_shells": {"Pt 5d": {"electrons_per_atom": 7.7, "centre_eV": -3.8, "lower_mark_eV": -7.0, "upper_mark_eV": -0.6}, "O 2p": {"electrons_per_atom": 5.0, "centre_eV": -3.74, "lower_mark_eV": -6.8, "upper_mark_eV": -0.8}}, "shares_within_0.3_eV_of_the_valence_band_top_percent": {"O 2p": 60, "Pt 5d": 38, "the rest": 2}, "shares_within_0.3_eV_of_the_conduction_band_bottom_percent": {"Pt 5d": 52, "O 2p": 33, "the rest": 15}, "shares_of_the_highest_filled_state_percent": {"O 2p": 67, "Pt 5d": 32, "the rest": 1}, "shares_of_the_lowest_empty_state_percent": {"Pt 5d": 51, "O 2p": 31, "the rest": 18}}, "structure": {"cell": {"a": 3.026, "b": 9.502, "c": 7.05}, "sites": [["Mg", "4c", 0, 0.2593, 0.25], ["Pt", "4a", 0, 0, 0], ["O", "4c", 0, 0.901, 0.25], ["O", "8f", 0, 0.3626, 0.5524]], "relaxed_in": "r²SCAN", "starting_structure": "a guess, made by putting other elements into another crystal's structure, and relaxing or resizing it with learned potentials"}, "ground_state": {"method": "r²SCAN", "program": "our DFT code", "energy_above_hull_meV_per_atom": 80, "magnetic_order": "none"}, "notes_on_the_results": {"notes": ["The remaining notes are on the crystal's structure and ground state.", "Another structure of this formula, one from OQMD in space group R3c, lies 59 meV per atom below the crystal."]}, "run_times": {"this_property": ["Our DFT code, r²SCAN single point with density of states (10 atoms, 324 k-points, 2,888-point k-mesh for the density of states): 16 s on 16 vCPUs (AMD EPYC)."]}}